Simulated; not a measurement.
{"step": "AlH3* → AlH2* + H*", "face": "RuAl(110)", "about": "Part of a network of reactions for the thermal atomic layer deposition of RuAl on itself. The slab was cut from the crystal at rev-vdW-DF2's lattice (a = 2.993 Å), and is 6.3 Å thick, with its lowest 50% of atoms held and Al and Ru outermost. In rev-vdW-DF2 its surface energy is 42% above that of the lowest face that was tried, (100), at chemical potentials midway between those of the film's equilibria with its two neighbouring solids. In rev-vdW-DF2's tests of this slab with Cl, CO and an adatom, a finer k-mesh than the energies' moved an energy of adsorption by up to 0.007 eV (0.4%), a wider cell (where the site was the same) by 0.01 eV (0.6%), and more held layers by 0.05 eV (2.7%), where the percentages are of those energies' mean size. The clean slab has no moment in rev-vdW-DF2, but r²SCAN+rVV10 has a magnetic state that is 1 meV an atom lower, which isn't used.", "method": "Plane-wave PAW DFT in our DFT code. rev-vdW-DF2 made the structures and vibrations, from starts that learned potentials proposed, and r²SCAN+rVV10, optB88-vdW and RPBE are single points on those structures. optB88-vdW is close kin to rev-vdW-DF2, so their agreement shows little, and RPBE has no dispersion, so it binds large fragments too weakly. A star marks what is adsorbed. Each fragment is alone in its cell on a clean face, where a film that grows is crowded and rough. Energies are electronic, with no zero-point energy unless they say so. The slab is Al32Ru32, with its lowest 32 atoms held, in a cell of 1.01 nm² by 22.5 Å, with a dipole correction. Its k-mesh is 2×2 shifted for structures and 3×3 for energies, which are extrapolated from a Gaussian smearing of 0.2 eV. Each energy had a search for lower electronic states. rev-vdW-DF2's also tested for a magnet, and the other methods have spin only where it found one. Wavenumbers are with the slab held still, so by the reduced mass the stretch of a bond to one of its atoms is too low, by up to about half where that atom is much the lighter. Reactants and products are each at their lowest found, and apart, from runs that aren't among those timed here. Free molecules and solids were relaxed in rev-vdW-DF2 too, in cells and meshes of their own, and each method has one cutoff for them and the slab. Atoms count as bonded within 1.22 times the sum of their covalent radii plus 0.1 Å, and hollows of different stacking aren't told apart.", "search": "The learned potential PET-MAD began 18 scans and 40 guesses with the bonds half made, and refined the lowest, which it also tried at 24 other places. Another learned potential climbed from 32 copies of the lowest tops. DFT tried 1 of the lowest paths, and a lower one may exist. Moves between sites and conformers are taken to be faster than the step. One calculator jumped between all these structures, which is the likely cause of any warning on its trajectory's energy.", "known_errors": ["Against 15 barriers of small molecules on Ru, Rh, Ir and NiAl, derived from measurements (three are those of functionals that match molecular beams, one of them RPBE), the mean absolute error was 0.41 eV (46% of the mean size) in rev-vdW-DF2, 0.50 (55%) in r²SCAN+rVV10, 0.35 (39%) in optB88-vdW and 0.16 (18%) in RPBE. On average rev-vdW-DF2 put the 7 from the gas 0.56 eV (77%) too low, the 5 splittings on the surface 0.29 eV (31%) too low and the 3 recombinations 0.28 eV (22%) too high. In rev-vdW-DF2, 29 differences between them of over 0.2 eV (0.87 on average) were 58% off, and 86% had the right sign. So rev-vdW-DF2 missed our pass mark (0.2 eV and 25%, with differences under 50% off and 85% right in sign). RPBE met it. Trends between faces are barely tested. No measured case had a halogen, a precursor or a large ligand, or was on Mo or a silicide.", "In all 26 whole reactions that were checked against tabulated enthalpies (of metal halides, carbonyls and RuO₄), all four methods put the way from the gaseous precursor to the film too far uphill, by a mean 1.6 to 1.9 eV a molecule (47% to 57% of the mean size). Their spread doesn't show this error, and how it's shared among the steps is unknown.", "A random 162 steps were searched again on PET-MAD alone, about three times as hard and from another seed. In rev-vdW-DF2 its top was over 0.1 eV lower (about 14% of a typical barrier) in 24, and that much higher in 11. Only 10 of the lower ones were converged saddles that lead to the products, and those were at most 0.5 eV lower.", "As a test of the program alone, VASP made r²SCAN+rVV10 single points on the same structures for 1099 steps of smaller fragments without spin. Its barriers differed from our DFT code's by a mean 0.004 eV (0.6% of their mean size), and by at most 0.03."], "outcome": "The top is a saddle that was converged on DFT's forces, with a negative curvature along its mode. DFT relaxations from its two sides gave the structures before and after it. Those could stop at 0.05 eV/Å, so either may be a shelf and no true minimum.", "top_above_the_reactants_eV": {"rev-vdW-DF2": 0.03, "r²SCAN+rVV10": 0.04, "optB88-vdW": 0.04, "RPBE": 0.04, "range": "0.01 eV, of values near zero (0.01 eV without RPBE)"}, "top_above_the_free_molecule_eV": {"rev-vdW-DF2": -3.86, "r²SCAN+rVV10": -4.34, "optB88-vdW": -3.66, "RPBE": -3.34, "range": "1.00 eV, 26% of their mean size (0.68 eV without RPBE)", "signs": "agree"}, "reaction_energy_eV": {"rev-vdW-DF2": 0.04, "r²SCAN+rVV10": 0.02, "optB88-vdW": 0.05, "RPBE": 0.07, "range": "0.05 eV, of values near zero (0.03 eV without RPBE)", "signs": "too near zero to tell"}, "rates": {"about": "By transition-state theory, at kT/h over the highest in free energy of the top and the two sides, with no tunnelling, diffusion or count of equivalent paths. Where two fragments meet, a constant is per site, and is to be multiplied by both coverages. The adsorbate's atoms vibrate harmonically on a rigid slab, with imaginary modes and those under 50 cm⁻¹ raised to that, which understates the entropy of what is loosely bound.", "°C": [200, 300, 400], "forward": {"rev-vdW-DF2_zero_point_change_to_the_top_eV": -0.04, "rev-vdW-DF2_prefactor_over_the_top_at_300_°C_per_s": "9.2e+12", "log10_rate_constant_per_s": {"rev-vdW-DF2": [12.3, 12.5, 12.6], "r²SCAN+rVV10": [12.6, 12.7, 12.8], "optB88-vdW": [12.2, 12.4, 12.5], "RPBE": [12.0, 12.2, 12.3], "range": [0.6, 0.5, 0.5], "range_without_RPBE": [0.4, 0.3, 0.3]}}, "backward": "In every method its free energy only falls, so it's at the theory's ceiling of kT/h, about 1e13 per s.", "from_the_gas": {"about": "Of an ideal gas that is trapped at every collision, and then either leaves or takes this step, on 15 sites a nm².", "collisions_per_site_and_s_at_10_Pa": [15000.0, 13000.0, 12000.0], "log10_chance_per_collision": {"rev-vdW-DF2": [0.0, 0.0, 0.0], "r²SCAN+rVV10": [0.0, 0.0, 0.0], "optB88-vdW": [0.0, 0.0, 0.0], "RPBE": [0.0, 0.0, 0.0], "range": [0.0, 0.0, 0.0], "range_without_RPBE": [0.0, 0.0, 0.0]}}}, "in_rev-vdW-DF2": {"apart": {"AlH3*": "Al to 2 Al and 2 Ru; H to 1 Ru (×2)", "AlH2*": "Al to 2 Al and 2 Ru; H to 1 Ru", "H*": "H to 2 Ru"}, "along_the_path": {"before": {"eV_against_the_top_on_the_structures_mesh": -0.03, "parting_Al1–H2_Å": 2.02, "bonded": "Al to 2 Al and 2 Ru; H to 1 Ru (×2)"}, "top": {"eV_against_the_top_on_the_structures_mesh": 0.0, "parting_Al1–H2_Å": 2.45, "bonded": "Al to 2 Al and 2 Ru; H to 1 Ru (×2)"}, "after": {"eV_against_the_top_on_the_structures_mesh": -0.11, "parting_Al1–H2_Å": 3.08, "bonded": "Al to 2 Al and 2 Ru; H to 2 Ru; H to 1 Ru"}}, "at_the_top": {"bonds_to_the_slab_Å": {"Al1–Ru(s)": [2.44, 2.48], "Al1–Al(s)": [2.9, 2.91], "H2–Ru(s)": [1.66], "H3–Ru(s)": [1.67]}, "own_bonds_Å": {"Al1–H3": 1.98, "Al1–H4": 1.59}, "bader_charge_e": 0.6, "bader_charges_e": {"Al1": 1.87, "H2": -0.21, "H3": -0.35, "H4": -0.7}, "work_function_eV": {"clean": 4.91, "with_it": 5.02}, "d_band_centre_of_the_bonded_atoms_when_clean_eV": -0.83, "largest_move_of_a_slab_atom_Å": 0.15, "wavenumbers_cm-1": "376i 121 196 205 266 324 418 515 654 1754 1755 1886", "structure_Å": "Al1 0.00 0.00 1.98; H2 1.52 1.86 1.48; H3 -1.13 -1.61 1.72; H4 0.05 0.05 3.57; Al(s) 1.68 -1.25 -0.03; Al(s) -1.75 1.17 -0.03; Ru(s) 0.88 1.25 0.08; Ru(s) -0.93 -1.31 0.10"}}, "notes": ["No barrier was sought between the gas and its adsorbed state.", "In RPBE the top lies below the reactants or the products, so the barrier is only the rise to the higher of those."], "run_times": ["a search for a fragment's poses with the learned potential PET-MAD (68 atoms): 113 s on 16 vCPUs (AMD EPYC).", "a search for a step's saddles with the learned potential PET-MAD (68 atoms): 521 s on 16 vCPUs (Intel Xeon).", "rev-vdW-DF2 search for a saddle and its ends in our DFT code, with the learned potential PET-MAD choosing the steps (68 atoms): 407 s on 16 vCPUs (Intel Xeon).", "rev-vdW-DF2 relaxation of a slab in our DFT code (64 atoms): 22 s on 16 vCPUs (AMD EPYC).", "rev-vdW-DF2 single point on a slab in our DFT code, with a search for lower electronic states, 3 runs (64 to 68 atoms): 40 to 566 s each on 16 vCPUs (Intel Xeon).", "r²SCAN+rVV10 single point on a slab in our DFT code, with a search for lower electronic states, 2 runs (64 to 68 atoms): 60 to 154 s each on 16 vCPUs (AMD EPYC, Intel Xeon).", "optB88-vdW single point on a slab in our DFT code, with a search for lower electronic states, 2 runs (64 to 68 atoms): 31 to 61 s each on 16 vCPUs (AMD EPYC, Intel Xeon).", "RPBE single point on a slab in our DFT code, with a search for lower electronic states, 2 runs (64 to 68 atoms): 21 to 22 s each on 16 vCPUs (AMD EPYC, Intel Xeon).", "searches for saddles and their ends with a learned potential, and not DFT (68 atoms): 15 s on one shared H100.", "rev-vdW-DF2 force constants of an adsorbate by finite differences in our DFT code (68 atoms): 221 s on 16 vCPUs (AMD EPYC)."]}